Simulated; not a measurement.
{"formula": "RaThN2", "space_group": "P6_3/mmc", "property": "relaxed structure and formation energy", "method": {"name": "r²SCAN", "program": "our DFT code", "known_error": "On compounds other than oxides and halides in our tests, it missed measured formation enthalpies by 0.06 eV per atom and volumes by 1.6% on average."}, "notes": ["A learned potential took the relaxation's first steps, and DFT finished it. No distortion of lower symmetry was looked for, except any that an order of spins or orbitals brings, so the crystal may be unstable against one.", "The values with spin–orbit coupling rest on a further run, with no atom moved. All the others leave it out. In our tests on ThN and ThTe, the coupling raised the formation energy by 0.01 eV per atom in our DFT code, but by 0.06 and 0.03 in VASP.", "The hull is built from a list of measured and predicted phases of these elements, in the same method. Most of those were relaxed by a learned potential and then loosely by DFT, which in a few left the potential's cell as it was.", "In our tests the cohesive energies of Th to Cm missed by up to 1 eV per atom.", "The formation energy is relative to bcc Ra, fcc Th and N₂ molecules.", "Our list of phases has no other structure of this formula, so none was compared.", "Nearly all the compounds of Ra from which the hull is built are copies of like elements' compounds, so a missing competing phase is likelier than usual."], "values": {"formation_energy_eV_per_atom": -1.283, "energy_above_hull_meV_per_atom": 0, "cohesive_energy_eV_per_atom": 5.53, "band_gap_eV": 0.71, "gap_is_direct": false, "least_direct_gap_eV": 0.86, "density_g_per_cm3": 9.86, "volume_Å3_per_atom": 20.46, "magnetic_order": "none", "formation_energy_with_spin_orbit_eV_per_atom": -1.29, "band_gap_with_spin_orbit_eV": 0.64, "least_direct_gap_with_spin_orbit_eV": 0.64, "dimensions_of_bonding": 3, "is_polar": false, "nearest_neighbours_Å": {"Th–N": 2.52, "Ra–N": 2.99}, "neighbours": {"Ra": "6 N at 2.99 Å [RaN₆ trigonal prism]", "Th": "6 N at 2.52 Å and 6 Th at 3.79 Å [ThN₆ octahedron, angles 82 to 98°]", "N": "3 Th at 2.52 Å and 3 Ra at 2.99 Å"}, "shortest_distances_of_other_pairs_Å": {"Ra–Ra": 3.79, "Ra–Th": 3.95}, "lowest_mixture_of_other_formulas": [{"formula": "Th3N4", "space_group": "R-3m", "share_of_atoms": 0.583, "formation_energy_eV_per_atom": -1.84, "structure_is_from": "the Materials Project"}, {"formula": "Ra2N", "space_group": "R-3m", "share_of_atoms": 0.333, "formation_energy_eV_per_atom": -0.375, "structure_is_by_analogy": true}, {"formula": "RaN2", "space_group": "C2/c", "share_of_atoms": 0.083, "formation_energy_eV_per_atom": -0.538, "structure_is_by_analogy": true}], "energy_above_that_mixture_meV_per_atom": -40}, "structure": {"cell": {"a": 3.79, "c": 13.152}, "sites": [["Ra", "2c", "1/3", "2/3", 0.25], ["Th", "2a", 0, 0, 0], ["N", "4f", "1/3", "2/3", 0.5948]], "relaxed_in": "r²SCAN", "before_relaxation": {"source": "a calculated one, made by putting other elements into a structure from the Materials Project or the Crystallography Open Database, with its cell estimated from like compounds, by learned potentials and a fit to DFT's volumes", "space_group": "P6_3/mmc", "cell": {"a": 3.788, "c": 13.102}, "sites": [["Ra", "2c", "1/3", "2/3", 0.25], ["Th", "2a", 0, 0, 0], ["N", "4f", "1/3", "2/3", 0.593]]}}, "notes_on_the_results": {"notes": ["Through its 6 N, Ra shares edges with 6 Ra and 6 Th, and corners with 6 Th. Through its 6 N, Th shares edges with 6 Ra and 6 Th, and corners with 6 Ra.", "The relaxed crystal is itself among the listed phases, one built by analogy with a form of BaThN₂.", "Radium and thorium have no stable isotopes, so this crystal is radioactive.", "No moments survive from a start with parallel spins.", "The band gap is indirect, from K to M. The least direct gap lies at M.", "At its size, the gap in r²SCAN is typically 20 to 40% too narrow, by our tests, and can be under half the real one."]}, "run_times": {"relaxation_and_ground_state": ["Our DFT code, r²SCAN single point, 4 runs (8 atoms): from 10 s (300 k-points) to 22 s (72 k-points, spin-polarised) on 4 vCPUs (Intel Xeon), summing to 57 s.", "Our DFT code, r²SCAN relaxation (8 atoms, 192 k-points, 7 steps): 51 s on 4 vCPUs (Intel Xeon).", "Our DFT code, r²SCAN single point with band energies, 2 runs (8 atoms, 192 k-points): 14 s (bands at 14 k-points) and 18 s (bands at 79 k-points) on 4 vCPUs (Intel Xeon).", "Our DFT code, r²SCAN+SOC single point with band energies (8 atoms, 98 k-points, bands at 9 k-points): 61 s on 4 vCPUs (Intel Xeon).", "Together these used 13 vCPU-minutes."]}}